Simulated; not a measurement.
{"formula": "C15H19NO", "space_group": "P-1", "property": "spin–orbit splittings at the band edges", "method": {"name": "r²SCAN with spin–orbit coupling", "program": "dft", "known_error": "In our tests on 11 semiconductors with no atom heavier than tellurium, r²SCAN's split-off energies were typically 5% under the measured ones (in Carrier and Wei, arXiv:cond-mat/0403409), while its gaps are usually too narrow, and its spin splittings have had only one test against measurement (Sakano et al., arXiv:1205.3005)."}, "notes": ["The bands, and so the gap, were made self-consistent with spin–orbit coupling, with no atom moved.", "The crystal has an inversion, which with time reversal keeps every level twofold, so no band's spins are split.", "Coordinates of k are in the reciprocal axes of the conventional cell.", "The remaining notes are on the crystal's structure and ground state.", "In a crystal of molecules, the gap in r²SCAN+rVV10 was typically 35 to 45% narrower than by G₀W₀ in our tests."], "structure": {"cell": {"a": 6.769, "b": 7.284, "c": 14.163, "alpha": 98.99, "beta": 92.55, "gamma": 117.08}, "sites": [["C", "2i", -0.0148, 0.2453, 0.0231], ["C", "2i", 0.0163, 0.2531, 0.2676], ["C", "2i", 0.0841, 0.4105, 0.2015], ["C", "2i", 0.1011, 0.5259, 0.8111], ["C", "2i", 0.0938, 0.3128, 0.3619], ["C", "2i", 0.1106, 0.2989, 0.1076], ["C", "2i", 0.1624, 0.3164, 0.5195], ["C", "2i", 0.2414, 0.529, 0.4093], ["C", "2i", 0.2823, 0.535, 0.5045], ["C", "2i", 0.3148, 0.696, 0.3513], ["C", "2i", 0.316, 0.6049, 0.246], ["C", "2i", 0.3509, 0.9321, 0.1966], ["C", "2i", 0.3979, 0.7716, 0.1849], ["C", "2i", 0.4196, 0.7165, 0.5835], ["C", "2i", 0.4605, 0.2508, 0.8901], ["H", "2i", 0.0347, 0.9709, 0.5806], ["H", "2i", 0.0135, 0.1581, 0.9606], ["H", "2i", 0.0669, 0.4249, 0.864], ["H", "2i", 0.1046, 0.9087, 0.7635], ["H", "2i", 0.1165, 0.4435, 0.7428], ["H", "2i", 0.1485, 0.714, 0.9873], ["H", "2i", 0.2017, 0.7662, 0.3554], ["H", "2i", 0.262, 0.6658, 0.836], ["H", "2i", 0.2434, 0.2542, 0.1131], ["H", "2i", 0.2502, 0.954, 0.2503], ["H", "2i", 0.318, 0.7771, 0.6215], ["H", "2i", 0.3196, 0.2652, 0.8574], ["H", "2i", 0.3941, 0.1164, 0.9259], ["H", "2i", 0.4117, 0.0476, 0.1509], ["H", "2i", 0.4359, 0.542, 0.2475], ["H", "2i", 0.444, 0.6058, 0.0552], ["H", "2i", 0.4824, 0.822, 0.3809], ["H", "2i", 0.5, 0.6705, 0.637], ["H", "2i", 0.4517, 0.1546, 0.444], ["O", "2i", 0.1651, 0.2525, 0.5955], ["N", "2i", 0.047, 0.191, 0.4323]], "relaxed_in": "r²SCAN+rVV10", "starting_structure": "a measured one from the Crystallography Open Database"}, "values": {"r²SCAN_gap_without_the_coupling_eV": 2.62, "r²SCAN_gap_with_the_coupling_eV": 2.62, "valence_top_at": "zone-boundary point k = (0, 0.5, −0.5)", "conduction_bottom_at": "zone-boundary point k = (0.5, 0, 0)", "valence_spin_splitting_meV": 0, "valence_spin_splitting_coefficient_α_eV_Å": 0, "conduction_spin_splitting_meV": 0, "conduction_spin_splitting_coefficient_α_eV_Å": 0}, "ground_state": {"method": "r²SCAN+rVV10", "program": "dft", "energy_above_hull_meV_per_atom": 155, "magnetic_order": "none"}, "notes_on_the_results": {"notes": ["Without the coupling, neither edge is a threefold level that lies clear of the other bands, so no split-off energy is given.", "The remaining notes are on the crystal's structure and ground state.", "Its volume ends 7% smaller than in the measured structure from which it began. The calculation leaves out thermal and zero-point expansion."]}, "run_times": {"this_property": ["r²SCAN single point, 2 runs (72 atoms): 11 s (18 k-points) and 39 s (80 k-points) on 16 vCPUs (Intel Xeon).", "r²SCAN single point with band energies, 3 runs (72 atoms, 18 k-points): from 20 s (bands at 44 k-points) to 60 s (bands at 89 k-points) on 16 vCPUs (Intel Xeon), summing to 1.8 min.", "r²SCAN+SOC single point with band energies (72 atoms, 18 k-points, with a search for the band edges over many further k-points): 40 s on 16 vCPUs (Intel Xeon).", "Together these used 53 vCPU-minutes."]}}